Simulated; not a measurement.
{"material": "amorphous SiO₂/largely crystalline HfO₂ with an oxide layer of 75% Al and 25% Gd", "family": "dipole layers between amorphous silica and largely crystalline hafnia", "design": {"dopant": "Al", "codopant": "Gd", "share": 25}, "added_cations_1e14_per_cm2": {"Al": 5.44, "Gd": 1.81}, "method": "Learned potentials made this structure. NEP89 quenched the two films, and PET-MAD relaxed them, and then, with every mass set to 25 u, melted the middle of the stack at 5000 K, held it at 3200 K for 4.5 ps, cooled it to 1400 K in 9 ps and then to 100 K, and relaxed it. r²SCAN in VASP at 420 eV (PAW, Γ point, dipole correction) then relaxed it for up to 12 steps, towards 0.12 eV/Å. Atoms tagged 0 stayed where the potentials put them, and those tagged 2 moved as one body. A threshold shift is the vacuum step of a blank, which is the same stack with a layer of HfO₂, less this stack's. The learned potential is poor for open 4f shells, so it melted Y in place of Gd, and only the DFT relaxation tells the two apart. There Gd is trivalent, with its 4f electrons held in the core, so their levels are left out of the gap. Our DFT code has no PAW file of Eu, Gd or Yb with 4f in the core, so VASP calculated these cells. The undoped ones are our DFT code's.", "check_against_measurements": "This method missed its check: for six elements, differences between mean shifts were 0.32 V off, where 0.25 was allowed and predicting no change gives 0.44. That supports a large change's direction, and not its size. The other quantities are unchecked. Measured with Al alone, in other stacks: +40 mV for each 10¹⁴/cm² (Suarez-Segovia et al., IEEE Electron Device Letters), and +0.12 V for 0.56 nm of its oxide (Zheng et al., IEEE Transactions on Electron Devices, 2022). Measured with Gd alone, in other stacks: about −0.35 V from a cap of unknown dose, though +0.11 V without the gate's silicon overlayer (Caraveo-Frescas et al., Applied Physics Letters, 2012).", "limits": "There is no silicon channel, gate metal or fixed charge, and the layer was put at the interface by hand. The potentials have no explicit long-range electrostatics. PET-MAD's energies favour large dipoles more than r²SCAN's do, so it probably exaggerates differences between layers. The slab's free faces can set its gap. The melt's height is fixed by an assumed volume for each oxide, which the added thickness mostly repeats.", "note": "This is one small glass. Its step scatters from glass to glass by 0.6 to 1.2 V, depending on the layer, so only the mean of many is a prediction. A state's shares are of its weight inside VASP's PAW spheres, and another division would give other shares.", "zero_of_the_shifts": "The blank only adds HfO₂ to HfO₂, which should shift nothing, yet its vacuum step lies 0.26 ± 0.05 V from that of the stack with no layer, for an unknown cause. So the zero of these shifts is unsure by about that much, and those from the blank were mostly more negative than the measured ones. This layer's mean shift is negative from the blank and positive from the stack with no layer, so the calculation doesn't show which way it moves a threshold.", "threshold_shift_of_all_cells_V": {"mean": -0.094, "standard_error": 0.076, "cells": 127, "mean_from_the_stack_with_no_layer": 0.171}, "r2SCAN": {"vacuum_step_hafnia_less_silica_eV": -0.575, "slab_gap_eV": 4.395, "highest_filled_state_shares": {"O": 0.96, "Si": 0.0, "Hf": 0.04, "Gd": 0.0, "Al": 0.0}, "lowest_empty_state_shares": {"O": 0.14, "Si": 0.0, "Hf": 0.86, "Gd": 0.0, "Al": 0.0}, "threshold_shift_V": -0.57, "largest_force_left_eV_per_angstrom": 0.129, "dopants": {"Al": {"effective_coordination_number": 4.07, "oxygen_bond_angstrom": 1.789, "share_of_its_oxygens_on_Si": 0.52, "share_of_its_oxygens_on_Hf": 0.43}, "Gd": {"effective_coordination_number": 6.76, "oxygen_bond_angstrom": 2.361, "share_of_its_oxygens_on_Si": 0.36, "share_of_its_oxygens_on_Hf": 0.71}}, "Si_O_Si_bridges": 40, "oxygens_on_one_Si": 15, "O_O_bonds": 0}, "structure_from_the_learned_potentials": {"cell_angstrom": [10.5, 10.5, 29.0], "elements": "O O O O O O O O O Si O O Si Si O Si Si Si O O O O O O O Si O O O O O Si O O O O O O O O O O Si Si Si O Si O O O Si O O O Si Si O O Si Si Si O Si O Si Si O O Si O Si Si O Hf O O Hf Hf Hf O O Hf Hf O O O O Hf O O O O Hf Hf Hf Hf Hf O O O O Hf Hf O O O Hf O Hf O O O Hf Hf O O Hf O O Hf O Hf O O O Hf Hf O O O O O O Hf O O O O O O O O O O Gd Al O O O O O O O Al O O Al O O O Al Al Gd Al", "tags": "01101110110101000101001000100111001000011100110111111101000100000100111121112212122111121122111111222112222212221121222222121221111122122212111111111111111111111111", "positions_angstrom": [[2.528, 2.356, 7.979], [2.564, 7.633, 11.086], [8.132, 1.523, 9.441], [9.384, 2.866, 5.706], [3.179, 0.991, 11.639], [0.706, 0.478, 12.402], [8.783, 1.493, 12.92], [5.701, 1.542, 8.364], [5.641, 1.643, 11.103], [3.269, 7.654, 9.673], [9.777, 0.232, 5.976], [1.593, 5.528, 12.319], [1.121, 2.605, 8.753], [4.583, 1.346, 12.378], [4.651, 5.591, 5.436], [5.046, 5.304, 8.59], [5.757, 1.38, 6.751], [8.646, 10.47, 9.628], [10.267, 6.33, 7.792], [5.491, 3.567, 15.766], [6.161, 8.542, 8.094], [0.676, 4.146, 8.596], [10.001, 4.093, 13.283], [8.3, 8.687, 6.424], [2.06, 7.514, 8.577], [2.782, 2.344, 6.36], [2.418, 7.733, 13.68], [6.246, 7.569, 5.651], [6.214, 5.723, 7.559], [1.732, 2.937, 12.486], [9.196, 10.103, 11.064], [1.085, 4.236, 13.186], [2.756, 3.814, 5.672], [6.211, 10.37, 6.277], [4.13, 5.572, 15.09], [10.495, 1.789, 7.911], [9.468, 9.701, 8.43], [2.093, 6.323, 6.267], [4.251, 1.66, 6.138], [4.257, 9.0, 9.722], [1.14, 1.94, 10.201], [6.669, 7.99, 10.716], [6.706, 8.83, 6.597], [8.045, 3.649, 6.292], [1.658, 7.144, 12.316], [7.203, 5.572, 15.766], [3.29, 5.213, 6.255], [7.714, 7.71, 13.31], [6.838, 10.196, 9.791], [4.423, 6.517, 9.495], [1.667, 1.562, 11.695], [6.032, 4.461, 9.621], [5.082, 0.063, 13.265], [7.898, 3.429, 11.202], [1.117, 7.121, 7.306], [7.056, 3.986, 15.355], [1.428, 1.684, 5.711], [7.371, 4.934, 5.464], [9.78, 4.975, 8.558], [9.602, 0.19, 12.591], [6.162, 5.963, 5.953], [6.855, 2.518, 6.316], [9.676, 9.382, 6.859], [8.59, 4.231, 7.732], [10.389, 1.69, 6.28], [5.867, 8.823, 9.629], [3.717, 4.89, 7.785], [0.492, 8.458, 6.614], [6.524, 7.269, 12.183], [8.825, 5.39, 9.839], [6.497, 1.38, 9.765], [7.421, 4.784, 10.545], [3.558, 9.027, 23.564], [4.092, 3.917, 17.795], [0.323, 2.227, 18.625], [6.867, 5.418, 19.948], [1.809, 2.626, 23.134], [1.809, 7.875, 23.131], [9.74, 2.727, 16.937], [7.06, 6.586, 23.5], [5.715, 3.046, 18.564], [3.558, 5.211, 22.033], [5.309, 7.874, 23.132], [2.397, 5.105, 17.547], [0.166, 7.692, 12.165], [5.155, 5.78, 17.586], [8.504, 3.1, 18.917], [0.062, 10.461, 22.033], [5.743, 8.434, 18.392], [0.162, 5.326, 19.903], [0.056, 3.777, 23.557], [5.308, 9.341, 21.744], [1.811, 1.147, 19.378], [5.208, 1.407, 19.409], [5.294, 6.65, 19.38], [8.765, 5.089, 19.241], [8.987, 1.272, 19.459], [0.747, 7.107, 17.528], [0.06, 6.587, 23.5], [3.56, 1.337, 23.506], [1.809, 4.09, 21.742], [4.074, 8.8, 14.254], [3.774, 9.241, 17.874], [8.811, 9.345, 21.74], [1.811, 1.364, 21.552], [8.812, 6.616, 21.546], [8.809, 2.624, 23.126], [0.06, 9.028, 23.558], [7.17, 9.783, 17.479], [7.056, 3.775, 23.553], [5.306, 1.362, 21.546], [7.06, 1.335, 23.497], [9.407, 6.737, 16.732], [1.844, 6.226, 19.096], [5.309, 6.613, 21.548], [7.199, 3.734, 13.794], [5.307, 2.625, 23.127], [8.808, 4.094, 21.739], [8.814, 1.365, 21.544], [0.058, 5.21, 22.032], [1.811, 6.612, 21.548], [7.059, 10.459, 22.031], [7.06, 0.346, 19.722], [3.559, 3.778, 23.559], [0.098, 0.093, 19.97], [7.058, 5.21, 22.031], [3.559, 10.46, 22.037], [8.46, 6.856, 18.441], [2.263, 0.194, 17.62], [3.384, 8.184, 16.198], [3.695, 5.311, 19.808], [3.627, 0.013, 19.845], [1.812, 9.339, 21.74], [8.81, 7.877, 23.128], [5.271, 0.343, 17.577], [3.559, 6.586, 23.503], [0.059, 1.336, 23.503], [5.306, 4.092, 21.737], [3.266, 7.746, 19.074], [7.059, 9.026, 23.557], [8.696, 0.576, 17.613], [3.305, 2.51, 19.082], [5.121, 7.733, 12.781], [0.63, 1.852, 15.867], [2.021, 6.434, 15.673], [9.598, 7.822, 13.488], [3.357, 2.64, 16.188], [3.368, 0.123, 15.18], [8.197, 8.384, 16.295], [10.266, 6.946, 14.857], [1.973, 4.365, 14.559], [7.968, 2.858, 16.06], [9.66, 4.76, 17.233], [7.326, 8.77, 14.795], [9.292, 9.557, 13.723], [4.395, 2.557, 13.498], [5.547, 6.289, 15.905], [6.909, 5.769, 11.743], [5.739, 7.964, 15.252], [6.822, 10.308, 15.532], [8.531, 3.206, 12.819], [3.76, 3.833, 14.743], [5.29, 1.325, 15.339], [2.224, 1.189, 16.101]]}, "structure_after_r2SCAN": {"cell_angstrom": [10.5, 10.5, 29.0], "elements": "O O O O O O O O O Si O O Si Si O Si Si Si O O O O O O O Si O O O O O Si O O O O O O O O O O Si Si Si O Si O O O Si O O O Si Si O O Si Si Si O Si O Si Si O O Si O Si Si O Hf O O Hf Hf Hf O O Hf Hf O O O O Hf O O O O Hf Hf Hf Hf Hf O O O O Hf Hf O O O Hf O Hf O O O Hf Hf O O Hf O O Hf O Hf O O O Hf Hf O O O O O O Hf O O O O O O O O O O Gd Al O O O O O O O Al O O Al O O O Al Al Gd Al", "tags": "01101110110101000101001000100111001000011100110111111101000100000100111121112212122111121122111111222112222212221121222222121221111122122212111111111111111111111111", "positions_angstrom": [[2.528, 2.356, 7.979], [2.588, 7.55, 11.078], [8.158, 1.457, 9.4], [9.384, 2.866, 5.706], [3.289, 0.865, 11.478], [0.871, 0.258, 12.251], [9.009, 1.391, 12.815], [5.701, 1.542, 8.364], [5.712, 1.64, 11.078], [3.275, 7.646, 9.667], [9.777, 0.232, 5.976], [1.758, 5.348, 12.282], [1.121, 2.605, 8.753], [4.651, 1.211, 12.301], [4.651, 5.591, 5.436], [5.046, 5.304, 8.59], [5.757, 1.38, 6.751], [8.652, 10.413, 9.64], [10.267, 6.33, 7.792], [5.53, 3.353, 15.608], [6.161, 8.542, 8.094], [0.676, 4.146, 8.596], [10.074, 3.996, 13.12], [8.3, 8.687, 6.424], [2.06, 7.514, 8.577], [2.782, 2.344, 6.36], [2.422, 7.568, 13.638], [6.246, 7.569, 5.651], [6.214, 5.723, 7.559], [1.811, 2.754, 12.419], [9.237, 9.982, 11.035], [1.167, 4.054, 13.103], [2.756, 3.814, 5.672], [6.211, 10.37, 6.277], [4.136, 5.321, 14.937], [10.495, 1.789, 7.911], [9.468, 9.701, 8.43], [2.093, 6.323, 6.267], [4.251, 1.66, 6.138], [4.266, 8.985, 9.727], [1.162, 1.873, 10.158], [6.708, 7.899, 10.661], [6.706, 8.83, 6.597], [8.045, 3.649, 6.292], [1.692, 6.967, 12.272], [7.295, 5.262, 15.681], [3.29, 5.213, 6.255], [7.778, 7.616, 13.257], [6.843, 10.158, 9.818], [4.441, 6.526, 9.472], [1.774, 1.408, 11.59], [6.033, 4.446, 9.604], [5.195, -0.065, 13.155], [7.955, 3.34, 11.083], [1.117, 7.121, 7.306], [7.111, 3.682, 15.216], [1.428, 1.684, 5.711], [7.371, 4.934, 5.464], [9.78, 4.975, 8.558], [9.771, 0.039, 12.53], [6.162, 5.963, 5.953], [6.855, 2.518, 6.316], [9.676, 9.382, 6.859], [8.59, 4.231, 7.732], [10.389, 1.69, 6.28], [5.878, 8.788, 9.637], [3.717, 4.89, 7.785], [0.492, 8.458, 6.614], [6.579, 7.183, 12.131], [8.829, 5.391, 9.832], [6.533, 1.353, 9.742], [7.441, 4.723, 10.51], [3.632, 8.476, 23.366], [4.11, 3.535, 17.774], [0.376, 1.764, 18.464], [6.923, 4.911, 19.773], [1.883, 2.076, 22.936], [1.884, 7.324, 22.933], [9.73, 2.29, 16.791], [7.135, 6.035, 23.302], [5.769, 2.566, 18.331], [3.632, 4.66, 21.835], [5.383, 7.324, 22.934], [2.451, 4.719, 17.415], [0.172, 7.416, 12.098], [5.203, 5.356, 17.466], [8.587, 2.638, 18.758], [0.137, 9.911, 21.835], [5.796, 8.003, 18.304], [0.232, 4.805, 19.736], [0.131, 3.226, 23.359], [5.382, 8.791, 21.546], [1.857, 0.702, 19.203], [5.247, 0.982, 19.248], [5.363, 6.202, 19.24], [8.827, 4.636, 19.087], [9.08, 0.811, 19.284], [0.732, 6.677, 17.489], [0.134, 6.037, 23.302], [3.635, 0.786, 23.308], [1.884, 3.54, 21.544], [4.073, 8.552, 14.23], [3.845, 8.829, 17.856], [8.886, 8.795, 21.542], [1.886, 0.813, 21.354], [8.887, 6.066, 21.348], [8.883, 2.074, 22.928], [0.134, 8.478, 23.36], [7.19, 9.405, 17.426], [7.13, 3.224, 23.355], [5.38, 0.812, 21.348], [7.134, 0.785, 23.299], [9.378, 6.321, 16.612], [1.87, 5.795, 18.963], [5.383, 6.063, 21.35], [7.288, 3.514, 13.653], [5.382, 2.074, 22.929], [8.883, 3.543, 21.541], [8.889, 0.815, 21.346], [0.133, 4.66, 21.834], [1.886, 6.062, 21.35], [7.134, 9.908, 21.833], [7.142, -0.144, 19.522], [3.633, 3.227, 23.361], [0.175, -0.397, 19.774], [7.132, 4.66, 21.833], [3.633, 9.909, 21.839], [8.499, 6.416, 18.338], [2.359, -0.183, 17.456], [3.398, 7.932, 16.121], [3.778, 4.794, 19.632], [3.678, -0.477, 19.678], [1.886, 8.788, 21.542], [8.885, 7.327, 22.93], [5.292, -0.091, 17.484], [3.633, 6.035, 23.305], [0.134, 0.785, 23.305], [5.381, 3.541, 21.539], [3.35, 7.253, 18.964], [7.134, 8.476, 23.359], [8.73, 0.211, 17.424], [3.387, 2.049, 19.018], [5.174, 7.631, 12.73], [0.671, 1.509, 15.73], [2.022, 6.164, 15.614], [9.675, 7.691, 13.462], [3.408, 2.319, 16.11], [3.399, -0.135, 14.983], [8.198, 8.003, 16.25], [10.282, 6.72, 14.802], [1.984, 4.093, 14.518], [7.954, 2.486, 15.897], [9.66, 4.333, 17.067], [7.24, 8.358, 14.816], [9.558, 9.422, 13.66], [4.406, 2.389, 13.422], [5.568, 5.883, 15.8], [6.937, 5.671, 11.734], [5.712, 7.559, 15.208], [6.804, 9.916, 15.472], [8.643, 3.068, 12.674], [3.782, 3.578, 14.673], [5.378, 1.068, 15.251], [2.272, 0.862, 15.966]]}, "run_times": ["melt and quench of 2 cells with the learned potential PET-MAD, 64 runs (164 atoms): 2,095 to 5,584 s each on 4 vCPUs (AMD EPYC, Intel Xeon).", "r²SCAN relaxation in VASP, 128 runs (164 atoms): 663 to 18,390 s each on 16 vCPUs (AMD EPYC, Intel Xeon).", "HSE06 single point in VASP, 4 runs (164 atoms): 1,049 to 1,639 s each on 16 vCPUs (AMD EPYC, Intel Xeon)."]}